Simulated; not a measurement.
{"material": "amorphous As₃₂Se₄₃Te₂₅", "family": "selector and phase-change alloys", "design": {"base": "Se", "second": "Te", "second_percent": 25, "third": "As", "third_percent": 32, "fourth": null, "fourth_percent": 0}, "nominal_atomic_percent": {"As": 32.0, "Se": 43.0, "Te": 25.0}, "method": "One cell of this glass, which learned potentials quenched from the melt and DFT then relaxed. One cell's values scatter about the glass's. The melts were cooled under a load, which was chosen to bring six trial glasses near their measured densities. So fast a quench leaves more disorder than a real glass has, and the composition may really crystallise or unmix. VASP then calculated the cells in r²SCAN+rVV10 at one k-point, without spin. A cell counts as relaxed if no force is over 0.15 eV/Å. A learned potential proposes how the ions follow a strain or a field, and directions in which it slides are pinned. That can leave one cell's modulus a fifth too high. The moduli are Voigt's averages, an upper bound. Neighbours are counted within 0.4 Å of the sum of their covalent radii but not across four-membered rings, and their means are over the atoms. The mean bond length averages each kind of bond's median. The formation energy is from the elements' crystals and molecules, whose runs had their own cutoff and k-meshes, with no correction. The electrons' responses are plain r²SCAN's. The spectrum is of independent electrons on a finer mesh, with the empty bands raised by HSE06's shift. Tauc's line is fitted where α is 100,000 to 400,000 per cm. The index is at 1550 nm, from that spectrum alone. The index leaves out the defects' absorption, below the Tauc gap or under 0.25 eV in r²SCAN. A nearly gapless cell's index can be a fifth from the others'.", "check_against_measurements": {"summary": "Against measurements on chalcogenide films and glasses, this method's mean error, and its root-mean-square error in a change, were: density 3% low and 4% (32 cases, and 1 with no value); Young's modulus 14% low and 20% (32 cases); index 7% high and 11% (18 cases); dielectric constant κ 4% high and 24% (8 cases, and 2 with no value); Tauc gap 22% low and 29% (27 cases). Over amorphous materials of all sorts, they were 1% high and 2% for 50 bond lengths, and 1% high and 13% for 53 coordination numbers. Between like materials the Tauc gap did no better than predicting no change. There were too few cases to judge dielectric constant κ. No formation energy or thermal conductivity was compared.", "properties": {"density": {"bar": "met", "least_change_taken_as_resolved": "10%"}, "Young's modulus": {"bar": "missed, with an error in a change of 20%, against a bar of 13% and 44% for predicting no change", "least_change_taken_as_resolved": "22%"}, "refractive index": {"bar": "missed, with an error in a change of 11%, against a bar of 3.5% and 22% for predicting no change", "least_change_taken_as_resolved": "13%"}, "mean bond length": {"bar": "missed, with an error in a change of 2.7% among films, against a bar of 2% and 22% for predicting no change", "least_change_taken_as_resolved": "4%"}, "mean coordination number": {"bar": "missed, with an error in a change of 13% (15% among films), against a bar of 10% and 69% for predicting no change", "least_change_taken_as_resolved": "17%"}}, "failed": {"Tauc gap, between like materials": "an error in a change of 29%, against a bar of 9% and 24% for predicting no change"}}, "atoms_in_the_cell": {"As": 32, "Se": 43, "Te": 25}, "density_g_per_cm3": 4.922, "youngs_modulus_gpa": 18.995, "mean_coordination": 2.4, "mean_bond_length_angstrom": 2.544, "formation_energy_ev_per_atom": 0.019, "static_dielectric_constant": 25.111, "refractive_index": 3.543, "tauc_gap_ev": 0.999, "bulk_modulus_gpa": 15.329, "shear_modulus_gpa": 7.343, "electronic_dielectric_constant": 12.023, "hse06_gap_between_levels_at_gamma_ev": 1.068, "failures": [], "structure_from_the_learned_potential": {"cubic_cell_side_angstrom": 14.483, "positions_angstrom": {"As": [[9.815, 10.57, 2.923], [4.529, 6.471, 2.006], [7.836, 14.052, 8.359], [11.036, 9.671, 12.833], [1.467, 12.942, 6.858], [5.238, 9.111, 4.173], [0.642, 4.277, 2.661], [9.091, 2.853, 5.904], [14.436, 10.262, 5.077], [5.183, 11.573, 12.605], [10.544, 11.567, 9.691], [0.821, 11.456, 14.404], [7.163, 12.857, 11.768], [8.782, 2.419, 9.425], [10.334, 3.912, 1.219], [12.892, 7.975, 7.504], [12.379, 7.057, 0.696], [12.903, 0.779, 12.19], [4.164, 3.955, 9.741], [13.253, 3.806, 13.896], [3.697, 12.867, 1.43], [10.396, 5.74, 7.589], [1.437, 1.121, 0.43], [2.469, 1.562, 7.331], [8.733, 7.455, 1.273], [9.072, 0.614, 2.345], [6.911, 7.583, 5.201], [3.208, 8.87, 12.168], [11.236, 13.103, 5.359], [5.276, 5.819, 13.294], [3.458, 6.502, 4.272], [8.109, 9.05, 10.512]], "Se": [[10.845, 2.165, 2.854], [6.522, 8.587, 7.376], [4.628, 2.395, 8.0], [6.17, 14.382, 10.172], [10.298, 6.728, 14.043], [7.365, 8.688, 12.784], [14.479, 9.415, 13.58], [7.392, 11.741, 7.959], [10.299, 8.187, 2.982], [10.459, 8.072, 7.046], [5.709, 8.609, 1.861], [6.756, 10.955, 4.301], [12.101, 5.201, 2.274], [1.308, 1.099, 2.785], [3.065, 10.731, 0.606], [1.628, 9.948, 3.47], [9.924, 13.892, 9.576], [6.33, 0.526, 5.336], [4.492, 10.336, 10.685], [13.001, 13.685, 3.849], [13.459, 6.101, 13.2], [9.122, 13.654, 4.236], [13.881, 7.938, 5.297], [3.694, 13.543, 12.625], [4.63, 3.508, 13.426], [2.497, 7.072, 0.806], [9.861, 5.052, 5.303], [13.986, 2.889, 11.788], [7.262, 2.543, 4.339], [3.822, 6.593, 11.562], [12.828, 5.574, 7.629], [5.455, 5.683, 5.374], [0.795, 6.738, 2.376], [11.589, 11.841, 11.839], [7.704, 3.673, 7.734], [10.41, 8.401, 10.862], [3.348, 13.285, 8.193], [12.499, 11.545, 8.248], [1.255, 10.566, 7.219], [8.784, 10.307, 13.732], [1.397, 1.611, 9.513], [10.937, 10.724, 5.05], [3.237, 2.64, 11.536]], "Te": [[5.325, 12.104, 6.304], [8.062, 5.025, 2.134], [3.97, 9.396, 7.251], [13.904, 13.674, 8.919], [2.97, 12.397, 4.075], [9.965, 13.435, 0.371], [7.715, 5.341, 12.067], [13.368, 0.505, 0.297], [1.848, 7.435, 8.474], [6.913, 2.723, 11.243], [7.168, 6.772, 9.572], [13.86, 1.353, 5.228], [1.542, 4.665, 9.205], [1.309, 3.825, 0.136], [12.448, 1.177, 7.54], [1.679, 4.108, 6.475], [0.902, 8.704, 10.952], [1.465, 12.524, 12.037], [6.81, 0.01, 13.835], [10.704, 3.799, 10.594], [3.103, 3.976, 3.514], [11.788, 11.627, 1.452], [10.46, 1.836, 12.558], [6.355, 12.637, 1.448], [3.946, 0.693, 4.184]]}}, "structure_relaxed_by_dft": {"cubic_cell_side_angstrom": 14.471, "positions_angstrom": {"As": [[9.788, 10.605, 2.867], [4.729, 6.615, 1.94], [7.79, 14.09, 8.377], [10.997, 9.594, 12.76], [1.284, 12.867, 6.655], [5.277, 9.258, 4.193], [0.85, 4.337, 2.706], [8.929, 2.403, 6.12], [14.297, 10.214, 4.92], [5.172, 11.573, 12.624], [10.405, 11.607, 9.661], [0.845, 11.387, 0.026], [7.133, 12.916, 11.808], [8.765, 2.522, 9.478], [10.375, 3.942, 1.398], [12.599, 8.057, 7.291], [12.423, 7.008, 0.667], [12.813, 0.734, 12.168], [4.289, 3.84, 9.666], [13.162, 3.788, 13.842], [3.564, 12.863, 1.386], [10.54, 5.382, 7.71], [1.423, 1.167, 0.387], [2.626, 1.413, 7.191], [8.753, 7.389, 1.337], [9.137, 0.715, 2.281], [6.935, 7.743, 5.341], [3.174, 8.855, 12.102], [11.128, 13.15, 5.363], [5.16, 5.943, 13.178], [3.63, 6.476, 4.198], [7.958, 9.092, 10.574]], "Se": [[10.98, 2.119, 2.919], [6.285, 8.663, 7.486], [4.798, 2.216, 7.98], [6.113, 14.399, 10.196], [10.308, 6.603, 14.09], [7.3, 8.68, 12.872], [14.468, 9.4, 13.573], [7.433, 11.765, 8.009], [10.355, 8.247, 2.942], [10.259, 7.615, 6.804], [5.878, 8.813, 1.936], [6.743, 11.135, 4.39], [12.303, 5.148, 2.273], [1.336, 1.045, 2.751], [3.113, 10.672, 0.616], [1.528, 9.962, 3.35], [9.873, 13.95, 9.635], [6.292, 0.466, 5.394], [4.447, 10.402, 10.654], [12.968, 13.713, 3.926], [13.434, 6.077, 13.092], [9.091, 13.662, 4.107], [13.694, 7.882, 5.141], [3.638, 13.536, 12.758], [4.6, 3.596, 13.448], [2.638, 7.111, 0.762], [10.745, 3.976, 5.71], [14.029, 2.781, 11.804], [7.259, 2.524, 4.375], [3.736, 6.59, 11.373], [12.931, 5.768, 7.974], [5.664, 5.714, 5.302], [1.011, 6.822, 2.437], [11.551, 11.77, 11.768], [7.781, 3.826, 7.734], [10.273, 8.358, 10.824], [3.051, 13.292, 8.139], [12.361, 11.563, 8.194], [1.047, 10.502, 7.13], [8.796, 10.252, 13.76], [1.482, 1.593, 9.368], [10.838, 10.75, 5.041], [3.276, 2.725, 11.604]], "Te": [[5.336, 12.157, 6.366], [8.328, 5.083, 2.62], [3.595, 9.244, 7.267], [13.681, 13.713, 8.773], [3.007, 12.434, 4.129], [9.98, 13.524, 0.276], [7.629, 5.44, 12.057], [13.34, 0.522, 0.293], [1.775, 7.391, 8.502], [6.882, 2.783, 11.27], [7.01, 6.861, 9.544], [13.952, 1.383, 5.185], [1.62, 4.294, 9.06], [1.219, 3.856, 0.124], [12.377, 1.356, 7.434], [1.863, 4.026, 6.327], [0.844, 8.778, 10.908], [1.418, 12.511, 12.133], [6.698, 0.131, 13.847], [10.701, 3.939, 10.589], [3.411, 4.021, 3.238], [11.722, 11.638, 1.341], [10.47, 1.956, 12.576], [6.241, 12.776, 1.442], [3.927, 0.739, 4.166]]}}, "run_times": ["melt and quench on a learned NEP in LAMMPS, and an anneal on PET-MAD-S 1.6, 6 runs (100 atoms): 900 to 1,606 s each on 4 vCPUs (AMD EPYC).", "r²SCAN+rVV10 relaxation in VASP, 6 runs (100 atoms): 725 to 2,172 s each on 16 vCPUs (AMD EPYC, Intel Xeon).", "r²SCAN response to a field in VASP, with no result, 2 runs: 65 to 121 s each on 16 vCPUs (AMD EPYC, Intel Xeon).", "r²SCAN+rVV10 elastic constants in VASP, with no result: 863 s on 16 vCPUs (Intel Xeon).", "HSE06 levels in VASP, 4 runs (100 atoms): 181 to 607 s each on 16 vCPUs (AMD EPYC, Intel Xeon).", "r²SCAN optical spectrum in VASP, 4 runs (100 atoms): 462 to 803 s each on 16 vCPUs (AMD EPYC).", "r²SCAN response to a field in VASP, 2 runs (100 atoms): 1,905 to 2,498 s each on 16 vCPUs (AMD EPYC).", "r²SCAN+rVV10 force constants in VASP, 2 runs (100 atoms): 461 to 490 s each on 16 vCPUs (AMD EPYC).", "r²SCAN+rVV10 elastic constants in VASP, 5 runs (100 atoms): 676 to 1,705 s each on 16 vCPUs (AMD EPYC)."]}